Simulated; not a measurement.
{"formula": "Bi", "space_group": "Pnma", "property": "electric field gradients and quadrupole couplings", "method": {"name": "r²SCAN+rVV10", "program": "dft", "known_error": "In our tests on 74 crystals, 83 quadrupole couplings of various elements lay typically 10% from the measured ones, and within 25% four times in five, though small ones can be far off."}, "notes": ["Spin–orbit coupling is left out, which can move the gradients at and beside Bi. In our tests it moved some heavy elements' by next to nothing, and Bi's in Bi₂Se₃ by over half."], "caution": "Some of these results are doubtful; see the notes after them.", "values": {"sites": null}, "structure": {"cell": {"a": 13.104, "b": 6.384, "c": 6.633}, "sites": [["Bi", "4c", 0.024, 0.25, 0.1761], ["Bi", "4c", 0.2206, 0.25, 0.6598], ["Bi", "4c", 0.2569, 0.25, 0.2033], ["Bi", "4c", 0.4868, 0.25, 0.7838]], "relaxed_in": "r²SCAN+rVV10", "starting_structure": "a calculated one from the Alexandria database"}, "ground_state": {"method": "r²SCAN+rVV10", "program": "dft", "energy_above_hull_meV_per_atom": 50, "magnetic_order": "none"}, "notes_on_the_results": {"notes": ["The gradients are for atoms at rest. Vzz is the tensor's principal value of largest size, in 10²¹ V/m², and η its asymmetry. C_Q is the size of eQVzz/h, for ²⁰⁹Bi, which has spin 9/2 and Q = −422 mb (arXiv:2503.19488). A site's number counts its element's sites in the structure's order. None is given as a value, since a gradient at Bi didn't settle.", "At Bi1, Vzz = −10.3 at 24° to its shortest bond (to Bi) and η = 0.20, so ²⁰⁹Bi has C_Q = 106 MHz and its highest NQR line at 17.5 MHz. A coarser mesh of k-points changes it by 11%.", "At Bi2, Vzz = −7.08 at 66° to its shortest bond (to Bi) and η = 0.12, so ²⁰⁹Bi has C_Q = 72.2 MHz and its highest NQR line at 12.0 MHz. A coarser mesh of k-points changes it by 17%.", "The gradient at Bi3 didn't settle, since its Vzz of about +3.40 changes by 1.10 on a coarser mesh of k-points.", "At Bi4, Vzz = −10.8 at 41° to its shortest bond (to Bi) and η = 0.03, so ²⁰⁹Bi has C_Q = 110 MHz and its highest NQR line at 18.3 MHz. A coarser mesh of k-points changes it by 6%.", "By Löwdin's projections, Bi1's p orbital along the axis of Vzz holds 1.05 electrons, and the two across it 1.00 each on average; Bi2's p orbital along the axis of Vzz holds 1.06 electrons, and the two across it 1.01 each on average; Bi4's p orbital along the axis of Vzz holds 1.08 electrons, and the two across it 1.03 each on average. These counts move charge from anions to cations, so they compare only between sites with like neighbours, and to about 0.03 electron. In our tests an imbalance of under 0.2 electron followed the gradient poorly.", "The remaining notes are on the crystal's structure and ground state.", "The crystal lies 50 meV per atom above another structure of this formula, a measured one (COD 9009658) in space group R-3m."]}, "run_times": {"this_property": ["r²SCAN+rVV10 single point with electric field gradients, 2 runs (16 atoms, 800 eV cutoff): 54 s (180 k-points) and 2.4 min (360 k-points) on 16 vCPUs (Intel Xeon).", "r²SCAN+rVV10 single point (16 atoms, 180 k-points): 32 s on 16 vCPUs (Intel Xeon).", "Together these used 62 vCPU-minutes."]}}